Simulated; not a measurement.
{"series": "Co(C2H5)Cl* → CoCl* + C2H5*, on the clean faces of conductors", "what_changes": "the face", "about": "These values are gathered from the members' own records, and the series may have further members that aren't given here. A pair of members is compared in the methods that have both. The methods disagree on it if two put it in opposite orders, each by more than any stated margin, and it's otherwise too close to tell if one is within that margin. Signs are counted likewise. A percentage is null where the mean size is within the margin. Agreement between methods doesn't show that they're right.", "quantities": [{"quantity": "the reaction's energy, in eV", "methods_and_checks": ["Plane-wave PAW DFT. rev-vdW-DF2 made the structures and vibrations, from starts that learned potentials proposed, and r²SCAN+rVV10, optB88-vdW and RPBE are single points on those structures. optB88-vdW is close kin to rev-vdW-DF2, so their agreement shows little, and RPBE has no dispersion, so it binds large fragments too weakly. A star marks what is adsorbed. Each fragment is alone in its cell on a clean face, where a film that grows is crowded and rough. Energies are electronic, with no zero-point energy unless they say so. Against 9 binding energies of H, O and small molecules on Ru, Rh and Ir, derived from measurements, the mean absolute error was 0.33 eV (29% of the mean size) in rev-vdW-DF2, 0.49 (43%) in r²SCAN+rVV10, 0.33 (29%) in optB88-vdW and 0.29 (25%) in RPBE. In rev-vdW-DF2, all of them were too strong. RPBE's error is mostly that of NH₃ and two alkanes, which it binds too weakly or not at all. In rev-vdW-DF2, 7 differences between them of over 0.2 eV (0.61 on average) were 25% off, and 100% had the right sign. So rev-vdW-DF2 missed our pass mark (0.2 eV and 25%, with differences under 50% off and 85% right in sign). Trends between faces are barely tested. No measured case had a halogen, a precursor or a large ligand, or was on Mo or a compound. In all 26 whole reactions that were checked against tabulated enthalpies (of metal halides, carbonyls and RuO₄), all four methods put the way from the gaseous precursor to the film too far uphill, by a mean 1.6 to 1.9 eV a molecule (47% to 57% of the mean size). Their spread doesn't show this error, and how it's shared among the steps is unknown."], "members": [{"member": "Co(0001)", "rev-vdW-DF2": 0.18, "r²SCAN+rVV10": -0.03, "RPBE": 0.08}, {"member": "CoAl(110)", "note": "Co(C2H5)Cl* has a moment, but r²SCAN+rVV10 would make the whole slab a magnet. So that method ran without spin, and its energy includes rev-vdW-DF2's change with spin, of -0.36 eV. Co(C2H5)Cl* had the program's warning on its electronic state: unconfirmed state. CoCl* has a moment, but r²SCAN+rVV10 would make the whole slab a magnet. So that method ran without spin, and its energy includes rev-vdW-DF2's change with spin, of -0.49 eV. CoCl* had the program's warning on its electronic state: lower energy magnetic state.", "rev-vdW-DF2": -0.32, "optB88-vdW": -0.23, "RPBE": -0.31}]}, {"quantity": "the barrier, as the rise from the reactants to the highest of them, the top and the products, in eV", "methods_and_checks": ["Plane-wave PAW DFT. rev-vdW-DF2 made the structures and vibrations, from starts that learned potentials proposed, and r²SCAN+rVV10, optB88-vdW and RPBE are single points on those structures. optB88-vdW is close kin to rev-vdW-DF2, so their agreement shows little, and RPBE has no dispersion, so it binds large fragments too weakly. A star marks what is adsorbed. Each fragment is alone in its cell on a clean face, where a film that grows is crowded and rough. Energies are electronic, with no zero-point energy unless they say so. Against 15 barriers of small molecules on Ru, Rh, Ir and NiAl, derived from measurements (three are those of functionals that match molecular beams, one of them RPBE), the mean absolute error was 0.41 eV (46% of the mean size) in rev-vdW-DF2, 0.50 (55%) in r²SCAN+rVV10, 0.35 (39%) in optB88-vdW and 0.16 (18%) in RPBE. On average rev-vdW-DF2 put the 7 from the gas 0.56 eV (77%) too low, the 5 splittings on the surface 0.29 eV (31%) too low and the 3 recombinations 0.28 eV (22%) too high. In rev-vdW-DF2, 29 differences between them of over 0.2 eV (0.87 on average) were 58% off, and 86% had the right sign. So rev-vdW-DF2 missed our pass mark (0.2 eV and 25%, with differences under 50% off and 85% right in sign). RPBE met it. Trends between faces are barely tested. No measured case had a halogen, a precursor or a large ligand, or was on Mo or a silicide. In all 26 whole reactions that were checked against tabulated enthalpies (of metal halides, carbonyls and RuO₄), all four methods put the way from the gaseous precursor to the film too far uphill, by a mean 1.6 to 1.9 eV a molecule (47% to 57% of the mean size). Their spread doesn't show this error, and how it's shared among the steps is unknown."], "members": [{"member": "Co(0001)", "rev-vdW-DF2": 0.51, "r²SCAN+rVV10": 0.46, "optB88-vdW": 0.5, "RPBE": 0.56}, {"member": "CoAl(110)", "note": "Co(C2H5)Cl* has a moment, but r²SCAN+rVV10 would make the whole slab a magnet. So that method ran without spin, and its energy includes rev-vdW-DF2's change with spin, of -0.36 eV. Co(C2H5)Cl* had the program's warning on its electronic state: unconfirmed state. CoCl* has a moment, but r²SCAN+rVV10 would make the whole slab a magnet. So that method ran without spin, and its energy includes rev-vdW-DF2's change with spin, of -0.49 eV. CoCl* had the program's warning on its electronic state: lower energy magnetic state. The top has a moment, but r²SCAN+rVV10 would make the whole slab a magnet. So that method ran without spin, and its energy includes rev-vdW-DF2's change with spin, of -0.58 eV. ", "rev-vdW-DF2": 0.19, "optB88-vdW": 0.23}]}]}